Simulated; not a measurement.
{"formula": "VNi6Pt5", "space_group": "Immm", "property": "Bader charges", "method": {"name": "r²SCAN, with Bader's analysis of the density", "program": "our DFT code", "known_error": "In our tests on over 100 crystals, our DFT code's and VASP's mean charges of an element differed by 0.01 e in the median, and by about 0.3 e at most, in perchlorates, where our DFT code's match a calculation with all the electrons."}, "notes": ["Sites are numbered by element in the order of the structure's list, and are given only where an element's atoms differ by 0.05 e or more.", "A Bader charge is not an oxidation state: in a salt it's usually smaller, and in an alloy it also counts how the atoms share the space.", "Our own script averages the atoms' charges, and gives any maximum of the density on a bond between two like atoms of a non-metal or metalloid to those atoms.", "Electrons between the atoms, as in an electride, count as an atom's unless the density has a maximum there.", "The values leave out spin–orbit coupling.", "The remaining notes are on the crystal's structure and ground state.", "r²SCAN can give a metal moments that are too large, or that the real one lacks, and can choose the wrong order."], "values": {"mean_charges_e": {"V": 1.28, "Ni": 0.25, "Pt": -0.55}, "charges_of_unlike_sites_e": {"Ni1": 0.2, "Ni2": 0.27, "Pt1": -0.41, "Pt2": -0.44, "Pt3": -0.74}, "mean_basin_volumes_Å3": {"V": 9.2, "Ni": 10.3, "Pt": 16.6}}, "structure": {"cell": {"a": 3.775, "b": 7.173, "c": 11.382}, "sites": [["V", "2a", 0, 0, 0], ["Ni", "4h", 0, 0.2519, 0.5], ["Ni", "8l", 0, 0.2483, 0.1655], ["Pt", "2d", 0.5, 0, 0.5], ["Pt", "4i", 0, 0, 0.3331], ["Pt", "4j", 0.5, 0, 0.1584]], "relaxed_in": "r²SCAN", "starting_structure": "a calculated one from the Alexandria database"}, "ground_state": {"method": "r²SCAN", "program": "our DFT code", "energy_above_hull_meV_per_atom": 57, "magnetic_order": "ferrimagnetic"}, "run_times": {"this_property": ["Our DFT code, r²SCAN single point with Bader charges (12 atoms, 540 k-points, spin-polarised): 95 s on 16 vCPUs (Intel Xeon)."]}}